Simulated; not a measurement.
{"material": "amorphous Ta₈₂Ti₁₈ oxide", "family": "amorphous high-κ oxides", "design": {"base": "Ta", "second": "Ti", "second_percent": 18, "third": null, "third_percent": 0, "fourth": null, "fourth_percent": 0, "nitrogen": 0}, "nominal_atomic_percent": {"O": 70.67, "Ta": 24.05, "Ti": 5.28}, "method": "One cell of this glass, which learned potentials quenched from the melt and DFT then relaxed. One cell's values scatter about the glass's. Springs kept the hot anions from pairing. So fast a quench leaves more disorder than a real glass has, and the composition may really crystallise or unmix. VASP then calculated the cells in r²SCAN+rVV10 at one k-point, without spin. A cell counts as relaxed if no force is over 0.15 eV/Å. A learned potential proposes how the ions follow a strain or a field, and directions in which it slides are pinned. That can leave one cell's modulus a fifth too high. The moduli are Voigt's averages, an upper bound. Neighbours are counted within 1.32 times the cation's usual distance to its three nearest anions, and their means are over the cations. The mean bond length averages each kind of bond's median. The formation energy is from the elements' crystals and molecules, whose runs had their own cutoff and k-meshes, with no correction. The electrons' responses are plain r²SCAN's. The spectrum is of independent electrons on a finer mesh, with the empty bands raised by HSE06's shift. Tauc's line is fitted where α is 30,000 to 200,000 per cm, and no gap is given where it ends well below the cells' lowest transitions. The index is at 633 nm, from ε∞ in a finite field, with that spectrum's dispersion.", "check_against_measurements": {"summary": "Against measurements on dense films and bulk glasses of oxides and oxynitrides, this method's mean error, and its root-mean-square error in a change, were: density 1% low and 5% (45 cases); Young's modulus 18% low and 21% (29 cases); index 1% high and 3% (34 cases); dielectric constant κ 3% low and 37% (76 cases); Tauc gap 13% low and 23% (31 cases, and 1 with no value). Over amorphous materials of all sorts, they were 1% high and 2% for 50 bond lengths, and 1% high and 13% for 53 coordination numbers. No formation energy or thermal conductivity was compared.", "properties": {"density": {"bar": "met", "least_change_taken_as_resolved": "12%"}, "Young's modulus": {"bar": "missed, with an error in a change of 21% (23% among films), against a bar of 11% and 64% for predicting no change", "least_change_taken_as_resolved": "26%"}, "refractive index": {"bar": "missed, with an error in a change of 4.1% among films, against a bar of 3.5% and 19% for predicting no change", "least_change_taken_as_resolved": "7%"}, "dielectric constant κ": {"bar": "missed, with an error in a change of 37% (45% among films), against a bar of 15% and 90% for predicting no change", "least_change_taken_as_resolved": "57%"}, "Tauc gap": {"bar": "missed, with an error in a change of 23%, against a bar of 9% and 39% for predicting no change", "least_change_taken_as_resolved": "26%"}, "mean bond length": {"bar": "missed, with an error in a change of 2.7% among films, against a bar of 2% and 22% for predicting no change", "least_change_taken_as_resolved": "4%"}, "mean coordination number": {"bar": "missed, with an error in a change of 13% (15% among films), against a bar of 10% and 69% for predicting no change", "least_change_taken_as_resolved": "17%"}}}, "atoms_in_the_cell": {"O": 70, "Ta": 24, "Ti": 5}, "density_g_per_cm3": 6.51, "youngs_modulus_gpa": 58.055, "mean_coordination": 5.414, "mean_bond_length_angstrom": 1.933, "formation_energy_ev_per_atom": -3.037, "bulk_modulus_gpa": 34.652, "shear_modulus_gpa": 23.778, "failures": [], "structure_from_the_learned_potential": {"cubic_cell_side_angstrom": 11.393, "positions_angstrom": {"O": [[2.715, 8.614, 8.151], [10.527, 7.801, 2.35], [5.792, 6.885, 1.126], [0.663, 2.668, 7.462], [0.166, 7.293, 8.354], [7.739, 10.041, 6.888], [9.803, 3.18, 5.917], [0.489, 0.922, 5.43], [6.897, 8.017, 5.337], [4.755, 7.478, 9.434], [0.475, 10.098, 3.198], [3.491, 0.413, 11.26], [4.969, 8.33, 3.235], [7.233, 6.716, 10.485], [8.869, 3.051, 10.925], [9.55, 7.708, 5.065], [9.65, 3.222, 8.41], [3.86, 5.571, 1.725], [1.755, 2.13, 9.84], [7.146, 4.272, 7.221], [9.787, 5.781, 11.321], [5.273, 3.873, 3.626], [0.527, 7.094, 0.456], [2.006, 6.431, 9.88], [9.481, 0.355, 0.769], [6.19, 9.709, 0.388], [1.456, 4.095, 5.186], [9.057, 7.852, 7.475], [7.02, 8.982, 9.374], [5.322, 5.764, 5.963], [2.155, 8.164, 2.346], [4.304, 5.117, 8.501], [9.942, 8.047, 10.158], [6.848, 1.186, 0.138], [5.267, 11.271, 9.629], [6.484, 5.921, 3.617], [0.706, 1.576, 1.309], [7.306, 4.769, 0.979], [5.154, 3.253, 1.297], [0.769, 7.189, 5.192], [2.2, 10.279, 5.491], [7.211, 2.63, 4.824], [3.441, 6.49, 4.135], [5.025, 10.694, 7.068], [9.714, 10.548, 4.815], [5.215, 3.162, 6.346], [8.014, 8.663, 3.31], [0.779, 5.232, 2.836], [8.203, 5.332, 5.366], [11.098, 2.685, 3.646], [6.651, 4.026, 9.688], [4.891, 0.596, 1.971], [11.333, 9.419, 6.543], [8.839, 5.672, 8.89], [4.476, 2.343, 8.966], [2.651, 2.775, 2.646], [10.556, 5.598, 6.717], [4.604, 1.433, 4.494], [8.093, 0.198, 9.398], [2.62, 11.314, 8.208], [10.672, 1.271, 10.096], [3.97, 8.374, 0.352], [0.455, 10.093, 0.361], [0.162, 4.641, 9.695], [6.748, 1.21, 7.322], [9.204, 5.727, 2.812], [2.546, 6.11, 6.855], [4.206, 8.41, 6.096], [11.131, 4.026, 0.987], [6.883, 11.205, 4.659]], "Ta": [[4.415, 2.229, 2.804], [10.809, 7.553, 6.551], [0.177, 2.792, 5.576], [3.312, 9.943, 6.951], [3.244, 1.06, 9.532], [8.116, 4.739, 10.675], [0.8, 3.264, 2.315], [10.694, 5.867, 1.728], [11.386, 6.529, 10.069], [6.735, 10.945, 8.204], [7.988, 9.763, 4.954], [5.432, 0.003, 0.218], [0.255, 10.516, 5.046], [9.081, 4.547, 7.107], [5.688, 4.966, 1.953], [3.173, 6.78, 8.53], [5.46, 3.755, 8.188], [6.484, 4.424, 5.208], [11.367, 2.859, 9.174], [3.883, 7.467, 1.989], [5.771, 8.002, 10.915], [5.154, 7.371, 4.946], [8.441, 7.685, 9.19], [0.536, 8.836, 1.766]], "Ti": [[8.308, 6.98, 3.957], [6.154, 1.387, 5.532], [2.018, 5.911, 5.124], [11.204, 0.437, 0.299], [8.562, 1.224, 10.829]]}}, "structure_relaxed_by_dft": {"cubic_cell_side_angstrom": 11.33, "positions_angstrom": {"O": [[2.82, 8.48, 7.988], [10.478, 7.787, 2.299], [5.741, 6.805, 1.062], [0.598, 2.642, 7.468], [0.243, 7.193, 8.236], [7.627, 10.098, 6.865], [9.638, 3.047, 5.998], [0.481, 0.98, 5.356], [6.927, 7.97, 5.281], [4.843, 7.388, 9.299], [0.441, 10.083, 3.153], [3.45, 0.321, 11.32], [4.999, 8.311, 3.111], [7.284, 6.707, 10.435], [8.887, 3.042, 11.041], [9.596, 7.582, 4.949], [9.517, 3.273, 8.485], [3.8, 5.513, 1.652], [1.61, 1.988, 9.926], [7.061, 4.231, 7.154], [9.787, 5.75, 11.211], [5.233, 3.812, 3.598], [0.586, 7.082, 0.452], [2.086, 6.404, 9.822], [9.393, 0.306, 0.814], [6.261, 9.623, 0.436], [1.468, 4.03, 5.132], [9.066, 7.863, 7.366], [7.009, 8.978, 9.305], [5.29, 5.799, 5.919], [2.195, 8.223, 2.304], [4.356, 4.971, 8.477], [9.968, 8.014, 10.046], [6.753, 1.187, 0.184], [5.201, 11.111, 9.639], [6.412, 5.879, 3.555], [0.591, 1.557, 1.42], [7.238, 4.728, 0.925], [5.074, 3.163, 1.297], [0.874, 7.158, 5.128], [2.192, 10.306, 5.428], [7.092, 2.567, 4.895], [3.476, 6.465, 4.025], [4.981, 10.809, 6.976], [9.634, 10.534, 4.829], [5.069, 3.19, 6.298], [8.013, 8.681, 3.278], [0.779, 5.258, 2.868], [8.134, 5.299, 5.314], [10.886, 2.807, 3.662], [6.709, 3.891, 9.621], [4.895, 0.497, 2.079], [11.308, 9.352, 6.468], [8.758, 5.685, 8.778], [4.313, 2.271, 9.033], [2.604, 2.696, 2.691], [10.524, 5.503, 6.59], [4.503, 1.406, 4.564], [8.035, 0.27, 9.366], [2.547, 11.152, 8.241], [10.494, 1.245, 10.074], [3.984, 8.364, 0.269], [0.472, 10.059, 0.282], [0.226, 4.634, 9.6], [6.521, 1.414, 7.506], [9.13, 5.709, 2.723], [2.624, 6.001, 6.752], [4.255, 8.52, 5.901], [11.206, 4.057, 0.946], [6.768, 11.173, 4.602]], "Ta": [[4.368, 2.158, 2.836], [10.815, 7.478, 6.45], [0.106, 2.808, 5.566], [3.308, 9.937, 6.878], [3.129, 0.957, 9.596], [8.113, 4.704, 10.592], [0.78, 3.266, 2.371], [10.667, 5.873, 1.697], [0.083, 6.503, 9.984], [6.657, 10.958, 8.245], [7.899, 9.774, 4.927], [5.398, 11.269, 0.314], [0.252, 10.494, 4.993], [8.992, 4.53, 7.044], [5.62, 4.9, 1.906], [3.263, 6.654, 8.439], [5.452, 3.531, 8.167], [6.39, 4.405, 5.181], [11.245, 2.838, 9.172], [3.873, 7.423, 1.913], [5.794, 7.967, 10.816], [5.158, 7.366, 4.83], [8.446, 7.681, 9.088], [0.555, 8.831, 1.709]], "Ti": [[8.283, 6.973, 3.888], [6.012, 1.35, 5.616], [2.068, 5.834, 5.031], [11.111, 0.446, 0.312], [8.494, 1.249, 10.858]]}}, "run_times": ["melt and quench on the learned potential PET-MAD-S 1.6 (with VASP's single points, to correct its pressure), 6 runs (99 to 102 atoms): 5,666 to 8,362 s each on 4 vCPUs (AMD EPYC).", "r²SCAN+rVV10 relaxation in VASP, 6 runs (99 to 102 atoms): 467 to 5,455 s each on 16 vCPUs (AMD EPYC, Intel Xeon).", "r²SCAN response to a field in VASP, 4 runs (99 to 102 atoms): 1,741 to 4,110 s each on 16 vCPUs (AMD EPYC, Intel Xeon).", "r²SCAN+rVV10 force constants in VASP, 4 runs (99 to 102 atoms): 860 to 1,206 s each on 16 vCPUs (AMD EPYC).", "r²SCAN+rVV10 elastic constants in VASP, 6 runs (99 to 102 atoms): 1,045 to 1,786 s each on 16 vCPUs (AMD EPYC, Intel Xeon).", "HSE06 levels in VASP, 4 runs (99 to 102 atoms): 254 to 661 s each on 16 vCPUs (AMD EPYC).", "r²SCAN optical spectrum in VASP, 4 runs (99 to 102 atoms): 597 to 875 s each on 16 vCPUs (AMD EPYC, Intel Xeon)."]}